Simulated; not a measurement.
{"formula": "Ag3In(PO4)2", "space_group": "C2/m", "property": "Bader charges", "method": {"name": "r²SCAN, with Bader's analysis of the density", "program": "our DFT code", "known_error": "In our tests on over 100 crystals, our DFT code's and VASP's mean charges of an element differed by 0.01 e in the median, and by about 0.3 e at most, in perchlorates, where our DFT code's match a calculation with all the electrons."}, "notes": ["A Bader charge is not an oxidation state: in a salt it's usually smaller, and in an alloy it also counts how the atoms share the space.", "Our own script averages the atoms' charges, and gives any maximum of the density on a bond between two like atoms of a non-metal or metalloid to those atoms.", "The remaining notes are on the crystal's structure and ground state.", "r²SCAN puts Cu's and Ag's filled d levels too high, so such a compound's gap is typically 0.8 to 1.5 eV too narrow, and can close."], "structure": {"cell": {"a": 8.73, "b": 5.52, "c": 7.36, "beta": 94.53}, "sites": [["Ag", "2a", 0, 0, 0], ["Ag", "4i", 0.3378, 0, 0.8298], ["In", "2c", 0, 0, 0.5], ["P", "4i", 0.3386, 0, 0.2926], ["O", "4i", 0.2384, 0, 0.4528], ["O", "4i", 0.2415, 0, 0.109], ["O", "8j", 0.0544, 0.274, 0.7032]], "relaxed_in": "r²SCAN", "starting_structure": "a calculated one from the Materials Project"}, "values": {"mean_charges_e": {"Ag": 0.71, "In": 2.13, "P": 3.86, "O": -1.5}, "mean_basin_volumes_Å3": {"Ag": 18.3, "In": 11.1, "P": 2.8, "O": 13.2}}, "ground_state": {"method": "r²SCAN", "program": "our DFT code", "energy_above_hull_meV_per_atom": 5, "magnetic_order": "none"}, "run_times": {"this_property": ["Our DFT code, r²SCAN single point with Bader charges (14 atoms, 245 k-points): 5 s on 16 vCPUs (AMD EPYC)."]}}